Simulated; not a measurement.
{"formula": "NbNiSe3", "space_group": "P2_1/m", "property": "electric field gradients and quadrupole couplings", "method": {"name": "r²SCAN+rVV10", "program": "our DFT code", "known_error": "In our tests on 74 crystals, 83 quadrupole couplings of various elements lay typically 10% from the measured ones, and within 25% four times in five, though small ones can be far off."}, "notes": ["The gradients are for atoms at rest. Vzz is the tensor's principal value of largest size. A coupling is the size of eQVzz/h, for the isotope's tabulated quadrupole moment Q (Stone, IAEA, INDC(NDS)-0833, 2021). A site's number counts its element's sites in the structure's order.", "The gradient at Ni is less sure than the known error says. In our repeats of gradients over 0.3 × 10²¹ V/m² that passed our other checks, our DFT code's and VASP's sizes differed by over a quarter at 17 of 48 sites of Ni and 12 of 44 of Ir, against 4% of all others."], "caution": "Some of these results are doubtful; see the notes after them.", "structure": {"cell": {"a": 6.043, "b": 3.476, "c": 10.323, "beta": 98.47}, "sites": [["Ni", "2e", 0.178, 0.25, 0.2603], ["Nb", "2e", 0.5066, 0.25, 0.8096], ["Se", "2e", 0.2608, 0.25, 0.0439], ["Se", "2e", 0.682, 0.25, 0.6083], ["Se", "2e", 0.7981, 0.25, 0.2708]], "relaxed_in": "r²SCAN+rVV10", "starting_structure": "a calculated one from the Alexandria database"}, "values": {"sites": {"Ni": {"Vzz_1e21_V_per_m2": -2.81, "asymmetry": 0.02, "isotope": "61Ni", "quadrupole_coupling_size_MHz": 11.0, "highest_NQR_line_MHz": 5.51}, "Nb": {"Vzz_1e21_V_per_m2": 6.08, "asymmetry": 0.38, "Vzz_axis": "at 13° to its shortest bond (to Se)", "isotope": "93Nb", "quadrupole_coupling_size_MHz": 47.0, "highest_NQR_line_MHz": 7.75}, "Se1": {"Vzz_1e21_V_per_m2": 9.58, "asymmetry": 0.27}, "Se2": {"Vzz_1e21_V_per_m2": -15.8, "asymmetry": 0.78}, "Se3": {"Vzz_1e21_V_per_m2": -6.33, "asymmetry": 0.32}}}, "ground_state": {"method": "r²SCAN+rVV10", "program": "our DFT code", "energy_above_hull_meV_per_atom": 113, "magnetic_order": "none"}, "notes_on_the_results": {"notes": ["By Löwdin's projections, Nb's d orbitals hold 4.11 electrons, and dxy + dx²−y² − (dxz + dyz)/2 − dz² is −0.02, with z along the axis of Vzz. These counts move charge from anions to cations, so they compare only between sites with like neighbours, and to about 0.03 electron. A positive imbalance makes Vzz more positive, but uneven p orbitals, which aren't counted, often outweigh it.", "At Ni, Se1, Se2 and Se3, a coarser mesh of k-points may change the gradient by up to a quarter, or by 0.04 × 10²¹ V/m² where it is small."]}, "run_times": {"this_property": ["Our DFT code, r²SCAN+rVV10 single point with electric field gradients, 2 runs (10 atoms): 30 s (810 k-points) and 85 s (1,904 k-points) on 16 vCPUs (Intel Xeon).", "Our DFT code, r²SCAN+rVV10 single point (10 atoms, 392 k-points): 34 s on 16 vCPUs (Intel Xeon).", "Together these used 40 vCPU-minutes."]}}